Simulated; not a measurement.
{"formula": "Cu2Cd3P10", "space_group": "R3m", "property": "relaxed structure and formation energy", "method": {"name": "r²SCAN", "program": "dft", "known_error": "On compounds other than oxides and halides in our tests, it missed measured formation enthalpies by 0.06 eV per atom and volumes by 1.6% on average. Its competing phases and elements may have used any of our builds. Put on one zero, their energies agreed within 0.13 meV per atom in nine of ten, but about one magnetic run in fifty ended in another state."}, "notes": ["The hull is built from a list of measured and predicted phases of these elements, in the same method. Most of those were relaxed by a learned potential and then loosely by DFT, which in a few left the potential's cell as it was.", "In our tests the cohesive energies of 22 transition metals missed by 0.4 eV per atom on average, and a compound carries its elements' errors in proportion.", "A label such as Cu1 counts that element's sites, in the structure's order.", "The formation energy is relative to fcc Cu, hcp Cd and black P (measured enthalpies usually start from red P or else from white P, which lies higher).", "Our list of phases has no other structure of this formula, so none was compared.", "The gap in r²SCAN is typically 20 to 30% too narrow, by our tests."], "structure": {"cell": {"a": 7.436, "c": 18.166}, "sites": [["Cu", "3a", 0, 0, 0], ["Cu", "3a", 0, 0, 0.3834], ["Cd", "9b", 0.1265, 0.8735, 0.8541], ["P", "3a", 0, 0, 0.5119], ["P", "9b", 0.1663, 0.8337, 0.7111], ["P", "9b", 0.1713, 0.8287, 0.342], ["P", "9b", 0.1744, 0.8256, 0.2215]], "relaxed_in": "r²SCAN", "before_relaxation": {"source": "a calculated one from the Materials Project", "space_group": "R3m", "cell": {"a": 7.428, "c": 18.154}, "sites": [["Cu", "3a", 0, 0, 0], ["Cu", "3a", 0, 0, 0.3849], ["Cd", "9b", 0.1268, 0.8732, 0.8548], ["P", "3a", 0, 0, 0.513], ["P", "9b", 0.1662, 0.8338, 0.7116], ["P", "9b", 0.1714, 0.8286, 0.3428], ["P", "9b", 0.1747, 0.8253, 0.2225]]}}, "values": {"formation_energy_eV_per_atom": -0.189, "energy_above_hull_meV_per_atom": 1, "cohesive_energy_eV_per_atom": 3.18, "band_gap_eV": 1.13, "gap_is_direct": false, "least_direct_gap_eV": 1.3, "density_g_per_cm3": 4.43, "volume_Å3_per_atom": 19.33, "magnetic_order": "none", "dimensions_of_bonding": 3, "is_polar": true, "nearest_neighbours_Å": {"P–P": 2.19, "Cu–P": 2.3, "Cd–P": 2.56}, "neighbours": {"Cu1": "3 P at 2.30 Å and 3 Cd at 3.11 Å", "Cu2": "4 P at 2.33 Å [CuP₄ tetrahedron]", "Cd": "3 P (2 at 2.56 and 1 at 2.65 Å), 2 Cd at 2.82 Å and 1 Cu at 3.11 Å", "P1 and P3": "3 P at 2.19 to 2.21 Å and 1 Cu at 2.33 Å", "P2": "2 P at 2.21 Å, 1 Cu at 2.30 Å and 1 Cd at 2.65 Å", "P4": "2 P at 2.19 Å (112° apart) and 2 Cd at 2.56 Å"}, "lowest_mixture_of_other_formulas": [{"formula": "CdP2", "space_group": "P4_12_12", "share_of_atoms": 0.6, "formation_energy_eV_per_atom": -0.203, "structure_is_from": "the Materials Project"}, {"formula": "CuP2", "space_group": "P2_1/c", "share_of_atoms": 0.4, "formation_energy_eV_per_atom": -0.169, "structure_is_from": "the Materials Project"}], "energy_above_that_mixture_meV_per_atom": 1}, "notes_on_the_results": {"notes": ["DFT reaches this structure both by itself and after a learned potential has taken the relaxation's first steps. No distortion of lower symmetry was looked for, except any that an order of spins or orbitals brings, so the crystal may be unstable against one.", "Through its 3 P, Cu1 shares corners with 3 Cd. Through its 4 P, Cu2 shares no corner. Through its 3 P, Cd shares corners with 1 Cu and 2 Cd (Cd–P–Cd 129°).", "No moments survive from a start with parallel spins.", "The band gap is indirect, from a point near k = (0.22, 0.22, 1.5) to the zone-boundary point k = (0, 0.5, 1). The least direct gap lies at the zone-boundary point k = (0, 0.5, 1). Here k is in the reciprocal axes of the conventional cell."]}, "run_times": {"relaxation_and_ground_state": ["r²SCAN single point, 3 runs (15 atoms): from 10 s (3×3×3 k-mesh, spin-polarised) to 16 s (5×5×5 k-mesh) on 4 vCPUs, summing to 36 s.", "r²SCAN relaxation, 2 runs (15 atoms, 3×3×3 k-mesh): 5 s (3 steps) and 11 s (6 steps) on 4 vCPUs (AMD EPYC).", "r²SCAN single point with band energies, 3 runs (15 atoms, 3×3×3 k-mesh): from 9 s (bands at 16 k-points) to 22 s (bands at 34 k-points) on 4 vCPUs, summing to 42 s.", "Together these used 6.3 vCPU-minutes."]}}